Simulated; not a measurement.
{"formula": "NaAg2Br4", "space_group": "Imma", "property": "orbital make-up of the electronic states", "method": {"name": "r²SCAN+rVV10, with Löwdin's projections of the states", "program": "our DFT code", "known_error": "In our tests on 61 crystals, our DFT code and VASP agreed within 0.05 eV on a centre and 1 point on a share nine times in ten, but another choice of orbitals often changes a share by 10 to 60% of itself, and typically moves a centre by 0.1 eV, or by 0.3 for an early metal's d and 0.7 for a metal's p."}, "notes": ["Our DFT code projects the states on free atoms' orbitals, made orthogonal by Löwdin's method, and our own script averages over energy, so counts and shares are approximate.", "A shell's centre is the mean energy of the middle 80% of its filled states, over all its element's atoms, and its marks are the means around their 10% and 90% points. Its count includes its share of the bonds, so a formally empty shell has one too.", "Energies are from the Fermi level, and states are counted down to −12 eV, or −17 for Br 4p. A shell may have gaps between its marks, so its centre is a mean and needn't be a level. Weight in a distant band can pull a mark far out, and the centre too.", "Densities of states are of both spins, and are converged to about 5%, except beside narrow peaks and in dips. Those at the Fermi level are averaged over about 0.1 eV, so beside a steep edge they take in its tail.", "The rest of the states lies in shells that aren't named, such as most elements' outer s, or in no orbital, as between the atoms. Most metals' empty p shells aren't projected on, so their neighbours' counts and shares take in part of that weight.", "These states are calculated without spin–orbit coupling, which would split Br 4p."], "caution": "The crystal's structure or ground state is in some doubt; see the notes after the results.", "values": {"filled_shells": {"Ag 4d": {"electrons_per_atom": 9.8, "centre_eV": -3.0, "lower_mark_eV": -4.1, "upper_mark_eV": -1.3}, "Br 4p": {"electrons_per_atom": 5.5, "centre_eV": -2.34, "lower_mark_eV": -4.2, "upper_mark_eV": -0.7}}, "states_at_the_fermi_level_per_eV_per_atom": 0.58, "mean_states_per_eV_per_atom_in_ranges_from_the_fermi_level": {"−1.5 to 0 eV": 0.94, "−0.3 to 0 eV": 0.76, "0 to 0.3 eV": 0.48, "0 to 1.5 eV": 0.096}, "shares_at_the_fermi_level_percent": {"Br 4p": 66, "Ag 4d": 32, "the rest": 2}, "states_at_the_fermi_level_per_eV_per_atom_of_its_element": {"Ag 4d": 0.65, "Br 4p": 0.68}}, "structure": {"cell": {"a": 8.232, "b": 8.994, "c": 9.546}, "sites": [["Na", "4a", 0, 0, 0], ["Ag", "4c", 0.25, 0.25, 0.25], ["Ag", "4e", 0, 0.25, 0.7097], ["Br", "8h", 0, 0.0434, 0.2913], ["Br", "8i", 0.2233, 0.25, -0.0429]], "relaxed_in": "r²SCAN+rVV10", "starting_structure": "a calculated one from the Alexandria database"}, "ground_state": {"method": "r²SCAN+rVV10", "program": "our DFT code", "energy_above_hull_meV_per_atom": 27, "magnetic_order": "none"}, "notes_on_the_results": {"notes": ["Within 1.5 eV of the Fermi level the density of states, per eV and atom and averaged over about 0.1 eV, is highest (2.03) at −1.45 eV. It stays above half of that from −1.73 to −1.12 eV, which reaches beyond those 1.5 eV. Within 1.5 eV of the Fermi level it is lowest (0.000) at +1.45 eV.", "The remaining notes are on the crystal's structure and ground state.", "The crystal's relaxation moved far from the starting structure.", "By the formula's charges, there are holes on its Ag or its anions, which r²SCAN+rVV10 may spread too far. So the real crystal may have moments or a gap, as most other salts with such holes do in our calculations."]}, "run_times": {"this_property": ["Our DFT code, r²SCAN+rVV10 single point with density of states (14 atoms, 6×6×6 k-mesh, 11×11×11 k-mesh for the density of states): 1.9 min on 16 vCPUs (Intel Xeon)."]}}